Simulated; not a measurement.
{"formula": "ScNbO4", "space_group": "C2/m", "property": "Seebeck coefficient against doping and temperature", "of": {"carriers": "electrons"}, "method": {"name": "Boltzmann equation at a constant relaxation time, on HSE06's bands with spin–orbit coupling, as our own script fitted them to its levels and r²SCAN's", "program": "The DFT code and BoltzTraP2 26.3.1", "known_error": "In our only tests with gaps over 1 eV in r²SCAN, on three oxides and TiCoSb, whose gaps reach 2.2 eV, it fell short of all 14 measured coefficients, typically by a third."}, "notes": ["BoltzTraP2 interpolated the bands from 192 k-points that symmetry leaves distinct, and misses further points near the edges by about 1 meV.", "Each mass is that of one parabolic band with as many electrons and the same conductivity or Seebeck coefficient.", "The values without an axis are for grains of all orientations side by side. In so low a symmetry the axes are the conductivity's principal ones, which are found anew at each doping and temperature.", "While one sign of carrier conducts, the coefficient depends on how the relaxation time changes with energy, and not on its length. The second set of values has scattering in proportion to the density of states, which in doped crystals missed measurements by more, nearly always falling short, and sometimes had the wrong sign.", "The highest power factor is sought among the dopings of 10¹⁷ to 10²¹ per cm³ that give the coefficient the carriers' own sign, and leave the Fermi level within 0.5 eV of the gap.", "Doping only moves the Fermi level in the static crystal's bands, which is crude at 10²¹ per cm³. Phonon drag and polarons are left out, and whether the crystal can be so doped or so heated isn't calculated.", "The remaining notes are on the crystal's structure and ground state.", "In a wide-gap oxide of Ti, V, Nb, Ta, Mo or W, the gap in r²SCAN is typically 0 to 15% below the measured edge of absorption, by our tests."], "values": {"net_doping_per_cm3": [1e+18, 1e+19, 1e+20, 1e+21], "seebeck_coefficient_microvolt_per_K": {"300 K": [-508, -312, -135, -40], "600 K": [-602, -405, -215, -70], "900 K": [-656, -458, -264, -95]}, "seebeck_coefficient_with_scattering_by_density_of_states_microvolt_per_K": {"300 K": [-456, -262, -95, -13], "600 K": [-545, -348, -162, -30], "900 K": [-597, -399, -207, -48]}, "seebeck_coefficient_by_axis_microvolt_per_K": {"best conducting": {"300 K": [-509, -313, -137, -45], "600 K": [-607, -410, -221, -81], "900 K": [-666, -468, -274, -108]}, "second": {"300 K": [-508, -312, -134, -38], "600 K": [-600, -403, -213, -61], "900 K": [-650, -452, -258, -80]}, "third": {"300 K": [-504, -308, -129, -13], "600 K": [-587, -389, -197, -29], "900 K": [-628, -430, -234, -47]}}, "conductivity_over_relaxation_time_1e18_per_ohm_m_s": {"300 K": [0.028, 0.28, 2.7, 23], "600 K": [0.026, 0.26, 2.6, 22], "900 K": [0.024, 0.24, 2.4, 20]}, "conductivity_over_relaxation_time_by_axis_1e18_per_ohm_m_s": {"best conducting": {"300 K": [0.046, 0.45, 4.5, 41], "600 K": [0.044, 0.44, 4.3, 40], "900 K": [0.042, 0.42, 4.2, 38]}, "second": {"300 K": [0.025, 0.25, 2.4, 20], "600 K": [0.023, 0.23, 2.3, 19], "900 K": [0.021, 0.21, 2.1, 16]}, "third": {"300 K": [0.013, 0.13, 1.2, 7.1], "600 K": [0.011, 0.11, 1.1, 6.3], "900 K": [0.0093, 0.092, 0.88, 5.4]}}, "fermi_level_above_the_conduction_band_bottom_eV": {"300 K": [-0.09, -0.03, 0.06, 0.28], "600 K": [-0.23, -0.11, 0.02, 0.27], "900 K": [-0.4, -0.22, -0.03, 0.25]}, "conductivity_mass_in_electron_masses": {"300 K": [1.0, 1.0, 1.0, 1.2], "600 K": [1.1, 1.1, 1.1, 1.3], "900 K": [1.2, 1.2, 1.2, 1.4]}, "seebeck_mass_in_electron_masses": {"300 K": [1.1, 1.1, 1.1, 1.3], "600 K": [1.2, 1.2, 1.2, 1.2], "900 K": [1.2, 1.2, 1.2, 1.1]}, "highest_power_factor_over_relaxation_time_1e10_W_per_m_K2_s": {"300 K": 4.9, "600 K": 14, "900 K": 22}, "doping_at_that_power_factor_per_cm3": {"300 K": 1e+20, "600 K": 3e+20, "900 K": 4e+20}, "seebeck_coefficient_at_that_power_factor_microvolt_per_K": {"300 K": -130, "600 K": -132, "900 K": -155}, "gap_of_these_bands_eV": 4.81}, "structure": {"cell": {"a": 12.87, "b": 3.901, "c": 6.855, "beta": 107.11}, "sites": [["Sc", "4i", 0.1982, 0, 0.3022], ["Nb", "4i", 0.1015, 0, 0.7195], ["O", "4i", 0.0517, 0, 0.3658], ["O", "4i", 0.1358, 0, 0.9945], ["O", "4i", 0.25, 0, 0.6445], ["O", "4i", 0.3698, 0, 0.3013]], "relaxed_in": "r²SCAN", "starting_structure": "a calculated one from the Open Quantum Materials Database"}, "ground_state": {"method": "r²SCAN", "program": "dft", "energy_above_hull_meV_per_atom": 21, "magnetic_order": "none"}, "notes_on_the_results": {"notes": ["The bands are r²SCAN's, corrected by a fit to HSE06's own levels at 44 k-points. Near the edges the fit misses a point that is left out of it by about 3 meV, on average.", "The bands have a gap of 4.81 eV, against a gap of 3.75 eV in r²SCAN with spin–orbit coupling.", "Within 0.3 eV of their bottom, the conduction bands have minima at the zone-boundary point k = (0, 0, 0.5) (one valley). Here k is in the reciprocal axes of the conventional cell. Valleys with a barrier of under 15 meV between them count as one.", "The remaining notes are on the crystal's structure and ground state.", "The crystal lies 21 meV per atom above another structure of this formula, one from the Materials Project in space group P2/c."]}, "run_times": {"this_property": ["r²SCAN+SOC single point with band energies, 5 runs (12 atoms, 72 k-points): from 16 s (bands at 72 k-points) to 27 s (bands at 85 k-points) on 16 vCPUs (Intel Xeon), summing to 1.7 min.", "Gaussian-process model of a hybrid's correction to the bands, 3 runs: 1 to 2 s each on 4 vCPUs (AMD EPYC), summing to 5 s.", "HSE06+SOC single point with band energies, 2 runs (12 atoms, 30 k-points, light settings): 2.7 min (bands at 18 k-points) and 2.9 min (bands at 14 k-points) on 16 vCPUs.", "BoltzTraP2, band interpolation and Boltzmann transport (12 atoms, 13 bands, 192 irreducible k-points): 4 s on 4 vCPUs (AMD EPYC).", "BoltzTraP2, band interpolation and search for valleys (12 atoms, 13 bands, 192 irreducible k-points): 2 s on 4 vCPUs (AMD EPYC).", "Together these used 2.0 vCPU-hours."]}}